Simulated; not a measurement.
{"formula": "NiCrTe2", "space_group": "P2_1/c", "property": "altermagnetism and spin splitting", "method": {"name": "r²SCAN+rVV10", "program": "dft", "known_error": "Its classing of a given order agreed with a second analysis for all 137 antiferromagnets in our tests, so it is as sure as the calculated order and structure."}, "notes": ["The values leave out spin–orbit coupling.", "The remaining notes are on the crystal's structure and ground state.", "r²SCAN+rVV10 can give a metal moments that are too large, or that the real one lacks, and can choose the wrong order."], "caution": "The crystal's structure or ground state is in some doubt; see the notes after the results.", "structure": {"cell": {"a": 8.124, "b": 6.195, "c": 7.882, "beta": 116.54}, "sites": [["Ni", "4e", 0.1138, 0.1508, 0.0584], ["Cr", "4e", 0.0306, 0.5288, 0.8159], ["Te", "4e", 0.2177, 0.7586, 0.1468], ["Te", "4e", 0.3062, 0.236, 0.8945]], "relaxed_in": "r²SCAN+rVV10", "starting_structure": "a calculated one from the Alexandria database"}, "values": {"is_altermagnet": false, "largest_spin_moment_within_a_sphere_μB": 3.1, "best_other_order_less_best_altermagnet_meV_per_magnetic_atom": -89}, "ground_state": {"method": "r²SCAN+rVV10", "program": "dft", "energy_above_hull_meV_per_atom": 74, "magnetic_order": "antiferromagnetic"}, "notes_on_the_results": {"notes": ["In the calculated order, spins are opposed in all of the Cr–Cr pairs at 3.18 Å and in all at 3.23 Å. The real crystal's pattern can be another.", "It isn't an altermagnet, since an inversion takes one spin's atoms to the other's, which makes the two spins' bands the same at every k-point. Of the orders that were searched, the best altermagnet lies 89 meV per Cr higher. That compares the best order of each sort on the structure and k-points of the search's rougher runs, and so leaves out what each gains by relaxing.", "The remaining notes are on the crystal's structure and ground state.", "Against the structure on which the magnetic orders were first compared, the lowest one's relaxation strains the crystal by up to 3.1% and shifts atoms by up to 0.09 Å."]}}